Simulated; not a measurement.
{"formula": "BeAlSiO4(OH)", "space_group": "P2_1/c", "property": "band gap", "method": {"name": "HSE06, without phonons or spin–orbit coupling, but for the values that name the coupling", "program": "dft"}, "notes": ["Coordinates of k are in the reciprocal axes of the conventional cell."], "values": {"band_gap_eV": 7.52, "gap_type": "indirect", "valence_top_at": "zone-boundary point k = (0, 0, 0.5)", "conduction_bottom_at": "Γ", "least_direct_gap_eV": 7.67, "least_direct_gap_at": "Γ", "band_gap_with_spin_orbit_eV": 7.52}, "structure": {"cell": {"a": 4.632, "b": 14.328, "c": 4.778, "beta": 100.26}, "sites": [["Be", "4e", 0.043, 0.1989, 0.3262], ["Al", "4e", 0.4574, 0.555, 0.2486], ["H", "4e", 0.512, 0.2043, 0.4783], ["Si", "4e", 0.0362, 0.6004, 0.6771], ["O", "4e", 0.0261, 0.7002, 0.8434], ["O", "4e", 0.1517, 0.6229, 0.3789], ["O", "4e", 0.2631, 0.5324, 0.8815], ["O", "4e", 0.2891, 0.0532, 0.8991], ["O", "4e", 0.3789, 0.168, 0.3418]], "relaxed_in": "r²SCAN", "starting_structure": "a measured one from the Crystallography Open Database"}, "ground_state": {"method": "r²SCAN", "program": "dft", "energy_above_hull_meV_per_atom": 0, "band_gap_eV": 6.35, "magnetic_order": "none"}, "notes_on_the_results": {"notes": ["Spin–orbit coupling doesn't change the gap in r²SCAN on this structure, and so is taken not to change HSE06's."], "on_the_method": {"known_error": "In our tests on 19 crystals other than halides to which it gave over 6 eV, HSE06 missed the measured gap, mostly an edge of absorption, by 0.65 eV on average, and was usually too narrow."}}, "run_times": {"this_property": ["HSE06 single point with band energies (36 atoms, 16 k-points, bands at 5 k-points): 31 s on 16 vCPUs (AMD EPYC).", "r²SCAN+SOC single point with band energies (36 atoms, 30 k-points, with a search for the band edges over many further k-points): 27 s on 16 vCPUs (AMD EPYC).", "Together these used 15 vCPU-minutes.", "Of these, the runs added for a study of the band edges with spin–orbit coupling (methods run: r²SCAN+SOC) used 7.2 vCPU-minutes.", "A calculation may also rest on runs that weren't added for it."]}}